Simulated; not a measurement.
{"formula": "V2CrIr5", "space_group": "Pbam", "property": "Bader charges", "method": {"name": "r²SCAN, with Bader's analysis of the density", "program": "our DFT code", "known_error": "In our tests on over 100 crystals, our DFT code's and VASP's mean charges of an element differed by 0.01 e in the median, and by about 0.3 e at most, in perchlorates, where our DFT code's match a calculation with all the electrons."}, "notes": ["Sites are numbered by element in the order of the structure's list, and are given only where an element's atoms differ by 0.05 e or more.", "A Bader charge is not an oxidation state: in a salt it's usually smaller, and in an alloy it also counts how the atoms share the space.", "Our own script averages the atoms' charges, and gives any maximum of the density on a bond between two like atoms of a non-metal or metalloid to those atoms.", "Electrons between the atoms, as in an electride, count as an atom's unless the density has a maximum there.", "The values leave out spin–orbit coupling.", "The remaining notes are on the crystal's structure and ground state.", "r²SCAN puts the magnetic metals Cr, Fe and Co too low in energy beside many of their compounds, so one that has been made can seem unstable, most of all where that element is among its competing phases.", "r²SCAN can give a metal moments that are too large, or that the real one lacks, and can choose the wrong order."], "values": {"mean_charges_e": {"V": 1.34, "Cr": 0.94, "Ir": -0.72}, "charges_of_unlike_sites_e": {"Ir1": -0.77, "Ir2": -0.79, "Ir3": -0.64}, "mean_basin_volumes_Å3": {"V": 8.7, "Cr": 9.6, "Ir": 16.6}}, "structure": {"cell": {"a": 5.361, "b": 10.708, "c": 3.837}, "sites": [["V", "4g", 0.228, 0.3701, 0], ["Cr", "2b", 0, 0, 0.5], ["Ir", "2d", 0, 0.5, 0.5], ["Ir", "4g", 0.2379, 0.1221, 0], ["Ir", "4h", 0.0117, 0.7498, 0.5]], "relaxed_in": "r²SCAN", "starting_structure": "a calculated one from the Alexandria database"}, "ground_state": {"method": "r²SCAN", "program": "our DFT code", "energy_above_hull_meV_per_atom": 19, "magnetic_order": "antiferromagnetic"}, "run_times": {"this_property": ["Our DFT code, r²SCAN single point with Bader charges (32 atoms, 210 k-points, spin-polarised): 3.4 min on 16 vCPUs (Intel Xeon)."]}}